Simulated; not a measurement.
{"formula": "LaNiCuIn5", "space_group": "Imm2", "property": "electric field gradients and quadrupole couplings", "method": {"name": "r²SCAN", "program": "our DFT code", "known_error": "In our tests on 74 crystals, 83 quadrupole couplings of various elements lay typically 10% from the measured ones, and within 25% four times in five, though small ones can be far off."}, "notes": ["The gradients are for atoms at rest. Vzz is the tensor's principal value of largest size. A coupling is the size of eQVzz/h, for the isotope's tabulated quadrupole moment Q (Stone, IAEA, INDC(NDS)-0833, 2021). A site's number counts its element's sites in the structure's order.", "Spin–orbit coupling is left out, which can move the gradients at and beside In. In our tests it moved some heavy elements' by next to nothing, and Bi's in Bi₂Se₃ by over half.", "The gradient at Ni is less sure than the known error says. In our repeats of gradients over 0.3 × 10²¹ V/m² that passed our other checks, our DFT code's and VASP's sizes differed by over a quarter at 17 of 48 sites of Ni and 12 of 44 of Ir, against 4% of all others."], "caution": "Some of these results are doubtful; see the notes after them.", "structure": {"cell": {"a": 4.319, "b": 7.728, "c": 10.467}, "sites": [["La", "2a", 0, 0, 0], ["Ni", "2b", 0, 0.5, 0.2417], ["Cu", "2b", 0, 0.5, 0.7496], ["In", "2b", 0, 0.5, -0.0012], ["In", "4d", 0, 0.1917, 0.657], ["In", "4d", 0, 0.2009, 0.3478]], "relaxed_in": "r²SCAN", "starting_structure": "a calculated one from the Open Quantum Materials Database"}, "values": {"sites": {"La": {"Vzz_1e21_V_per_m2": 7.49, "asymmetry": 0.28, "isotope": "139La", "quadrupole_coupling_size_MHz": 37.3, "highest_NQR_line_MHz": 7.93}, "Ni": {"Vzz_1e21_V_per_m2": -0.35, "asymmetry": 0.36, "isotope": "61Ni", "quadrupole_coupling_size_MHz": 1.39, "highest_NQR_line_MHz": 0.709}, "Cu": {"Vzz_1e21_V_per_m2": 1.27, "asymmetry": 0.07, "Vzz_axis": "along a", "isotope": "63Cu", "quadrupole_coupling_size_MHz": 6.75, "highest_NQR_line_MHz": 3.38}, "In1": {"Vzz_1e21_V_per_m2": -14.2, "asymmetry": 0.35, "isotope": "115In", "quadrupole_coupling_size_MHz": 266, "highest_NQR_line_MHz": 43.9}, "In2": {"Vzz_1e21_V_per_m2": -9.7, "asymmetry": 0.97, "isotope": "115In", "quadrupole_coupling_size_MHz": 181, "highest_NQR_line_MHz": 27.7}, "In3": {"Vzz_1e21_V_per_m2": -8.1, "asymmetry": 0.17, "isotope": "115In", "quadrupole_coupling_size_MHz": 151, "highest_NQR_line_MHz": 25.2}}}, "ground_state": {"method": "r²SCAN", "program": "our DFT code", "energy_above_hull_meV_per_atom": 48, "magnetic_order": "none"}, "notes_on_the_results": {"notes": ["By Löwdin's projections, Cu's d orbitals hold 9.74 electrons, and dxy + dx²−y² − (dxz + dyz)/2 − dz² is −0.01, with z along the axis of Vzz. These counts move charge from anions to cations, so they compare only between sites with like neighbours, and to about 0.03 electron. A positive imbalance makes Vzz more positive, but uneven p orbitals, which aren't counted, often outweigh it.", "At La, Ni, In1, In2 and In3, a coarser mesh of k-points may change the gradient by up to a quarter, or by 0.04 × 10²¹ V/m² where it is small.", "Where the asymmetry is near 1, Vzz's sign and axis say little."]}, "run_times": {"this_property": ["Our DFT code, r²SCAN single point with electric field gradients, 2 runs (8 atoms): 27 s (1,080 k-points) and 54 s (2,304 k-points) on 16 vCPUs (AMD EPYC).", "Our DFT code, r²SCAN single point (8 atoms, 540 k-points): 59 s on 4 vCPUs (AMD EPYC).", "Together these used 26 vCPU-minutes."]}}